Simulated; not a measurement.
{"formula": "MnTaS4", "space_group": "P2/m", "property": "plasma frequency and Fermi velocity", "method": {"name": "r²SCAN+rVV10", "program": "The DFT code and BoltzTraP2 26.3.1", "known_error": "In our tests on 28 metals, its plasma frequencies missed the measured ones by 13% in the median and were mostly too high, most of all in the magnets Fe and FeSn, at 1.7 and 2.6 times the measured."}, "notes": ["BoltzTraP2 interpolated the bands from 1245 irreducible k-points. The sums over the Fermi surface are at 300 K, without spin–orbit coupling. The plasma frequency is Drude's, unscreened. All electrons are taken to have one mean free path λ, which isn't calculated. Correlations that make electrons heavier are left out.", "These are the figures of the magnetic order that is given, and can change much with that order.", "The remaining notes are on the crystal's structure and ground state.", "Without a U, r²SCAN+rVV10 can turn an insulating sulfide or selenide with moments into a metal, as r²SCAN did GaV₄S₈ in our tests, though most such metals had no gap in HSE06 either.", "r²SCAN+rVV10 can give a metal moments that are too large, or that the real one lacks, and can choose the wrong order."], "structure": {"cell": {"a": 5.931, "b": 3.449, "c": 6.177, "beta": 108.23}, "sites": [["Mn", "1a", 0, 0, 0], ["Ta", "1e", 0.5, 0.5, 0], ["S", "2m", 0.2462, 0, 0.7577], ["S", "2n", 0.2453, 0.5, 0.237]], "relaxed_in": "r²SCAN+rVV10", "starting_structure": "a calculated one from the Alexandria database"}, "values": {"plasma_frequency_eV": 2.36, "rms_fermi_velocity_1e5_m_per_s": 3.82, "resistivity_times_mean_free_path_1e-16_ohm_m2": 36.3, "lowest_plasma_frequency_eV": 1.16, "highest_plasma_frequency_eV": 3.22, "resistivity_times_mean_free_path_along_best_axis_1e-16_ohm_m2": 21.2, "resistivity_times_mean_free_path_along_worst_axis_1e-16_ohm_m2": 122, "spin_polarisation_of_current_percent": 52}, "ground_state": {"method": "r²SCAN+rVV10", "program": "dft", "energy_above_hull_meV_per_atom": 31, "magnetic_order": "ferromagnetic"}, "notes_on_the_results": {"notes": ["The plasma frequency is 3.22 eV along b, 2.24 at 6° from a and 1.16 at 6° from the normal to the ab plane, with a root mean square of 2.36.", "The resistivity times λ is 21.2 × 10⁻¹⁶ Ω m² along b, 36.7 at 6° from a and 122 at 6° from the normal to the ab plane, with a harmonic mean of 36.3.", "The mean plasma frequency is 2.06 eV for the majority spin and 1.15 eV for the minority spin, which add in squares. In these sums the two spins have 0.22 and 0.07 states per eV and atom, with root-mean-square velocities of 3.84 and 3.78 × 10⁵ m/s. With one relaxation time, the current's spin polarisation is 52%, in favour of the majority spin."]}, "run_times": {"this_property": ["r²SCAN+rVV10 single point with band energies, 6 runs (6 atoms, 768 k-points, spin-polarised): from 17 s (bands at 180 k-points) to 24 s (bands at 320 k-points) on 16 vCPUs (AMD EPYC), summing to 2.0 min.", "BoltzTraP2, band interpolation and Boltzmann transport, 3 runs (6 atoms, 5 bands): from 4 s (180 irreducible k-points) to 7 s (1,245 irreducible k-points) on 4 vCPUs (Intel Xeon), summing to 16 s.", "Together these used 33 vCPU-minutes."]}}